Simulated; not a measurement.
{"formula": "HfNbMo4", "space_group": "Cmmm", "property": "orbital make-up of the electronic states", "method": {"name": "r²SCAN, with Löwdin's projections of the states", "program": "our DFT code", "known_error": "In our tests on 61 crystals, our DFT code and VASP agreed within 0.05 eV on a centre and 1 point on a share nine times in ten, but another choice of orbitals often changes a share by 10 to 60% of itself, and typically moves a centre by 0.1 eV, or by 0.3 for an early metal's d and 0.7 for a metal's p."}, "notes": ["Our DFT code projects the states on free atoms' orbitals, made orthogonal by Löwdin's method, and our own script averages over energy, so counts and shares are approximate.", "A shell's centre is the mean energy of the middle 80% of its filled states, over all its element's atoms, and its marks are the means around their 10% and 90% points. Its count includes its share of the bonds, so a formally empty shell has one too.", "Energies are from the Fermi level, and states are counted down to −17 eV. A shell may have gaps between its marks, so its centre is a mean and needn't be a level. Weight in a distant band can pull a mark far out, and the centre too.", "Densities of states are of both spins, and are converged to about 5%, except beside narrow peaks and in dips. Those at the Fermi level are averaged over about 0.1 eV, so beside a steep edge they take in its tail.", "The rest of the states lies in shells that aren't named, such as most elements' outer s, or in no orbital, as between the atoms. Most metals' empty p shells aren't projected on, so their neighbours' counts and shares take in part of that weight.", "These states are calculated without spin–orbit coupling, which would split Hf 5d."], "values": {"filled_shells": {"Hf 5d": {"electrons_per_atom": 3.0, "centre_eV": -2.12, "lower_mark_eV": -3.9, "upper_mark_eV": -0.5}, "Nb 4d": {"electrons_per_atom": 4.1, "centre_eV": -2.14, "lower_mark_eV": -3.9, "upper_mark_eV": -0.6}, "Mo 4d": {"electrons_per_atom": 5.2, "centre_eV": -2.23, "lower_mark_eV": -4.0, "upper_mark_eV": -0.7}}, "states_at_the_fermi_level_per_eV_per_atom": 0.48, "mean_states_per_eV_per_atom_in_ranges_from_the_fermi_level": {"−1.5 to 0 eV": 1.12, "−0.3 to 0 eV": 0.57, "0 to 0.3 eV": 0.49, "0 to 1.5 eV": 0.56}, "shares_at_the_fermi_level_percent": {"Mo 4d": 51, "Nb 4d": 15, "Hf 5d": 14, "the rest": 20}, "states_at_the_fermi_level_per_eV_per_atom_of_its_element": {"Hf 5d": 0.39, "Nb 4d": 0.44, "Mo 4d": 0.36}}, "structure": {"cell": {"a": 4.522, "b": 9.83, "c": 4.529}, "sites": [["Hf", "2a", 0, 0, 0], ["Nb", "2c", 0.5, 0, 0.5], ["Mo", "4i", 0, 0.3242, 0], ["Mo", "4j", 0, 0.1744, 0.5]], "relaxed_in": "r²SCAN", "starting_structure": "a calculated one from the Alexandria database"}, "ground_state": {"method": "r²SCAN", "program": "our DFT code", "energy_above_hull_meV_per_atom": 30, "magnetic_order": "none"}, "notes_on_the_results": {"notes": ["Within 1.5 eV of the Fermi level the density of states, per eV and atom and averaged over about 0.1 eV, is highest (1.55) at −0.80 eV. It stays above half of that from −2.68 to −0.33 eV, which reaches beyond those 1.5 eV. Within 1.5 eV of the Fermi level it is lowest (0.43) at +0.60 eV."]}, "run_times": {"this_property": ["Our DFT code, r²SCAN single point with density of states (6 atoms, 648 k-points, 3,840-point k-mesh for the density of states): 20 s on 16 vCPUs (AMD EPYC)."]}}